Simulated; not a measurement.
{"film": "amorphous Ga–Zn oxide (Ga:Zn = 1:1)", "defect": "an oxygen vacancy", "method": "Plane-wave PAW DFT in VASP 6.6.1, with the potentials In_d, Ga_d_GW, Zn, O and H, at 450 eV, in a periodic amorphous cell of about 72 metal atoms, made self-consistent at the one k-point (¼, ¼, ¼). Each run begins with a rough one in PBEsol, which in a charged cell gives a BRMIX warning, as it starts from neutral atoms. Every run is a single point at a structure that r²SCAN relaxed in our DFT code, in a cell that a learned potential had quenched. A defect's structure is a minimum from a search about one site. It needn't be the lowest there, nor its charge the stable one. The cell has one defect for about 100 O, and a uniform background cancels any charge. Its O are matched to the perfect film's by the least movement, which also names any vacant site, and a distance from the defect is from the nearest of that site and its H. The O K edge is the absorption of X-rays by one O's 1s electron, in the dipole approximation, as the mean of three polarisations. The cell is made self-consistent, without spin, with a whole 1s electron or half of one taken from that O and from the cell, in the meta-GGA r²SCAN or LAK. With that density held, the empty levels are found at four special k-points. A line's energy is its level, plus the cost in total energy of the whole hole in the same functional, plus one constant for each method, which puts crystalline ZnO's highest peak at 537.6 eV, the median of seven published spectra, which span 1.1 eV. Lines are Gaussians, 1 eV wide at half height, and there are no vibrations or excitations of a second electron. Everything is for 528 to 548 eV. The edge is where the cross-section first reaches 0.25 Mb, the mean energy is weighted by it, and a peak is a maximum that stands out by 3% of the highest. An initial-state shift is the depth of r²SCAN's 1s level with no hole, less the mean in the perfect cell. For that, the levels of the half of the atoms that lie furthest from the defect are aligned with the perfect cell's. The O is the hydroxyl's, or at a vacancy the one within 4 Å whose level the vacancy changes most, up or down. It's compared with the O at the same site of the perfect film. A film's spectrum would be the mean over all its O. In, Ga and Zn count as bonded to O within 2.65, 2.35 and 2.5 Å, and to H within 2.45, 2.2 and 2.25, and H to O within 1.3.", "film's_making": "The film is modelled by 8 cubic, periodic and stoichiometric cells of 162 atoms, with no surface and no hydrogen of their own. A learned potential cooled each from a melt, at 10 K/ps from 1,900 to 700 K, at no pressure. r²SCAN relaxed the cells to zero pressure, though a cube keeps a shear stress of about 1 GPa, and aged them: it put a vacancy (neutral, and +2) or a proton at each O, or a hydride beside each metal atom, relaxed, undid that and relaxed again, and kept any form that was over 0.04 eV lower with no O–O or metal–metal bond. A wider search can still find lower ones. A sputtered or ALD film isn't made so, and its structure may differ.", "known_errors": "At three sites in r²SCAN with a whole hole, a 3×3×3 mesh in place of the four k-points changed the cross-section by 1% on average, and moved the edge and peaks by at most 0.1 eV, though a faint peak can come or go. No larger cell was tried, and no second code has repeated a spectrum.", "lab_check": "Six measured peaks of crystalline β-Ga₂O₃, In₂O₃ and Mg(OH)₂ were compared with our nearest ones. On the scale that we had fixed beforehand, from the highest peaks of ZnO and MgO, r²SCAN's with a whole hole were 1.0 eV off on average, or 30% of the peaks' spacing, which misses our bar of 15%. That matched different peaks of MgO, so after seeing the spectra we set the scale here on ZnO alone. On it the miss is 0.5 eV (15%) with a whole hole in either functional, which is no fresh test. Half a hole does as well on the oxides, but gives no separate first peak in the hydroxide. The heights weren't checked, and we found no measured spectrum of a film like these or of a defect.", "series": "O K edges: oxygen vacancies in amorphous Ga–Zn oxide (Ga:Zn = 1:1)", "cell": {"name": "cell 6, site 87", "atoms_with_no_defect": "Ga36 Zn36 O90", "side_Å": 12.66, "film's_density_g/cm³": 5.17}, "charge": "0", "metals_about_the_vacant_site_in_the_perfect_film": "GaZn2", "atoms_within_4_Å_of_the_defect_or_described_below,_by_their_numbers_in_this_cell,_xyz_in_Å": "the vacant site: 0.00 0.00 0.00; Ga 5: -1.51 0.00 -0.33; Zn 62: 0.19 0.55 1.51; Zn 48: 0.83 -1.50 -0.18; O 125: 2.66 -0.97 -0.45; O 148: -1.90 -0.57 -2.07; O 77: 1.86 1.56 1.67; O 109: -2.61 -1.27 0.57; O 160: -0.79 2.34 1.78; O 152: -0.26 -0.57 3.04; O 82: -0.74 2.13 -2.16; O 156: -2.82 1.40 -0.23; O 150: 0.63 -2.92 1.21; O 116: 0.78 -2.91 -1.63; Zn 65: 2.89 0.12 -2.02; Zn 49: 1.02 3.23 1.23; Zn 69: -0.79 -2.27 -2.73; Ga 0: -0.94 0.84 -3.51; Ga 1: -2.31 2.83 0.88; Ga 2: 0.35 -2.29 2.97; O 93: -1.70 -3.35 -1.13; Zn 50: 0.82 3.25 -2.13", "O": "atom 125", "is": "the most changed O within 4 Å", "neighbours_(and_how_many_O_each_metal_has)": "Ga at 1.83 Å (4 O), Zn at 1.92 Å (3 O), Zn at 1.92 Å (4 O)", "from_the_defect_Å": 2.86, "in_the_perfect_film": "Ga at 1.81 Å (4 O), Zn at 1.91 Å (4 O), Zn at 1.91 Å (4 O)", "moved_from_there_Å": 0.13, "initial-state_shift_in_r²SCAN_eV": -0.18, "of_which_the_change_from_the_perfect_film_eV": 0.21, "absorption_in_the_perfect_film": {"cross-section_in_Mb_at_every_0.5_eV_from_528_eV": {"r²SCAN, whole hole": "0.00 0.00 0.00 0.00 0.00 0.00 0.03 0.09 0.20 0.41 0.73 0.97 0.99 0.96 0.93 0.80 0.72 0.73 0.77 0.69 0.60 0.63 0.62 0.56 0.54 0.54 0.54 0.52 0.47 0.44 0.46 0.45 0.44 0.47 0.48 0.44 0.40 0.36 0.32 0.32 0.34", "r²SCAN, half a hole": "0.00 0.00 0.00 0.00 0.00 0.01 0.05 0.11 0.19 0.33 0.54 0.73 0.88 1.01 1.04 0.91 0.83 0.94 0.97 0.79 0.74 0.81 0.80 0.72 0.67 0.68 0.69 0.62 0.53 0.51 0.52 0.54 0.58 0.63 0.60 0.54 0.48 0.42 0.39 0.38 0.38", "LAK, whole hole": "0.00 0.00 0.00 0.00 0.00 0.01 0.04 0.11 0.25 0.49 0.80 0.96 0.95 0.94 0.86 0.74 0.70 0.73 0.74 0.64 0.57 0.60 0.61 0.56 0.54 0.53 0.51 0.48 0.42 0.41 0.45 0.44 0.44 0.46 0.47 0.43 0.38 0.34 0.32 0.32 0.33"}, "peaks_in_eV_(and_Mb)": {"r²SCAN, whole hole": "533.8 (1.01), 536.9 (0.77), 538.7 (0.64), 544.9 (0.48)", "r²SCAN, half a hole": "534.8 (1.05), 536.8 (1.00), 538.7 (0.82), 544.5 (0.63)", "LAK, whole hole": "533.6 (0.97), 536.8 (0.75), 538.7 (0.61), 544.8 (0.47)"}, "edge_eV": {"r²SCAN, whole hole": 532.14, "r²SCAN, half a hole": 532.23, "LAK, whole hole": 532.01}, "mean_energy_eV": {"r²SCAN, whole hole": 538.78, "r²SCAN, half a hole": 539.17, "LAK, whole hole": 538.69}}, "absorption_with_the_defect": {"cross-section_in_Mb_at_every_0.5_eV_from_528_eV": {"r²SCAN, whole hole": "0.00 0.00 0.00 0.00 0.00 0.00 0.02 0.09 0.29 0.66 0.95 0.96 0.82 0.78 0.84 0.78 0.68 0.72 0.81 0.73 0.59 0.55 0.54 0.52 0.50 0.49 0.51 0.52 0.48 0.45 0.50 0.53 0.52 0.52 0.52 0.47 0.40 0.37 0.33 0.32 0.32", "r²SCAN, half a hole": "0.00 0.00 0.00 0.00 0.00 0.01 0.05 0.16 0.34 0.50 0.69 0.80 0.82 0.92 1.00 0.87 0.79 0.95 0.99 0.82 0.73 0.71 0.68 0.67 0.61 0.60 0.63 0.60 0.52 0.53 0.58 0.61 0.64 0.69 0.65 0.56 0.50 0.44 0.39 0.37 0.38", "LAK, whole hole": "0.00 0.00 0.00 0.00 0.00 0.01 0.03 0.12 0.36 0.73 0.96 0.92 0.77 0.77 0.81 0.73 0.65 0.71 0.78 0.67 0.54 0.52 0.53 0.51 0.50 0.49 0.50 0.49 0.45 0.43 0.48 0.51 0.51 0.51 0.51 0.45 0.38 0.34 0.32 0.31 0.32"}, "peaks_in_eV_(and_Mb)": {"r²SCAN, whole hole": "533.2 (0.99), 535.0 (0.84), 537.0 (0.81), 543.5 (0.53)", "r²SCAN, half a hole": "534.9 (1.00), 536.8 (1.01), 541.1 (0.64), 544.6 (0.69)", "LAK, whole hole": "533.1 (0.97), 534.9 (0.81), 536.9 (0.78), 544.8 (0.52)"}, "edge_eV": {"r²SCAN, whole hole": 531.93, "r²SCAN, half a hole": 531.75, "LAK, whole hole": 531.82}, "mean_energy_eV": {"r²SCAN, whole hole": 538.79, "r²SCAN, half a hole": 539.1, "LAK, whole hole": 538.7}}, "change_from_the_perfect_film_eV": {"edge": {"r²SCAN, whole hole": -0.2, "r²SCAN, half a hole": -0.48, "LAK, whole hole": -0.19}, "mean energy": {"r²SCAN, whole hole": 0.01, "r²SCAN, half a hole": -0.06, "LAK, whole hole": 0.02}}, "run_times": ["r²SCAN ground state, with core levels and field gradients, in VASP, 2 runs (161 to 162 atoms): 529 to 542 s each on 16 vCPUs (AMD EPYC, Intel Xeon).", "r²SCAN single point with a core hole, and its absorption at that density, in VASP, 2 runs (161 to 162 atoms): 1,619 to 1,912 s each on 16 vCPUs (AMD EPYC, Intel Xeon).", "r²SCAN single point with half a core hole, and its absorption at that density, in VASP, 2 runs (161 to 162 atoms): 1,713 to 1,965 s each on 16 vCPUs (AMD EPYC).", "LAK single point with a core hole, and its absorption at that density, in VASP, 2 runs (161 to 162 atoms): 1,251 to 1,588 s each on 16 vCPUs (AMD EPYC, Intel Xeon).", "LAK ground state, with core levels and field gradients, in VASP, 2 runs (161 to 162 atoms): 487 to 606 s each on 16 vCPUs (Intel Xeon)."]}